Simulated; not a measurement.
{"property": "hyperfine couplings of a paramagnetic defect, as ESR and ENDOR would see them", "host": "quartz-type GeO₂", "formula": "GeO2", "defect": "P on a site of Ge next to Y on a site of Ge", "symbol": "P_Ge–Y_Ge", "charge": 1, "spin_S": "1/2", "method": "Every coupling is calculated by DFT, and not measured, in the plane-wave PAW program VASP 6.6.1 (a patched build), with the tensors as in Szász, Hornos, Marsman and Gali (Phys. Rev. B 88, 075202). Each is under its method's name: the screened hybrid HSE06; DD-PBE0, an unscreened hybrid with a share of 1/ε∞ = 0.339 of exact exchange (with ε∞ from r²SCAN in our DFT code); the meta-GGA r²SCAN; or the GGA PBEsol. With less exact exchange a trapped carrier tends to spread further. The cell has 126 sites, on r²SCAN's lattice from our DFT code, with the Γ point alone, a cutoff of 400 eV and the PAW files Ge_d_GW, O, P_GW and Y_sv. The starting structure and the spin came from an earlier search over sites, shapes and spins, in r²SCAN and HSE06 in our DFT code. HSE06 relaxed it at that spin, aiming at forces under 0.05 eV/Å. Each method was then made self-consistent at that one structure and spin, from HSE06's orbitals. The contact term includes VASP's perturbative term for the core's polarisation at O, which VASP finds with a GGA's potential in every method. It leaves out the frozen core's polarisation at Ge, P and Y. The calculation is scalar-relativistic, with no spin–orbit coupling, and so has no g shift and no orbital term. It has no vibrations either. Nuclear spins, moments and abundances are from EasySpin's table, after Stone (IAEA INDC(NDS)-0658 and 0650).", "lab_check": "For nuclei other than transition-metal guests' own, the method passed its check against 73 measured couplings of 45 centres: HSE06's median error in a coupling's size was 7%, with 65 within 30%. DD-PBE0's was 7%, r²SCAN's 10% and PBEsol's 19%. HSE06's median error in 16 measured quadrupole couplings' sizes was 8%, and 58 of 71 centres had the point group of their source's model. Signs weren't checked, and many of the measured values were read from abstracts or from others' tables. Another 8 measured centres have no finished calculation.", "known_error": "In tests in HSE06 on a few centres, the largest coupling of the atom with the most spin changed by up to 7% in a cell twice as large (5 centres, in SiC, AlN, Si₃N₄ and HfO₂), by up to 3% with a higher cutoff and finer grids (9 centres), and by under 1% when relaxed further (10). In the first two of those tests, weaker couplings changed by up to 11% and 6%. All of those were at the Γ point. For five more centres in smaller cells of InGaZnO₄, In₂O₃ and ZnO, three of them at a mean-value point, the higher cutoff and finer grids changed none by over 4%. In narrower gaps the spin reaches further, and the errors are larger: for Se⁺ in Si, in PBEsol, 512 sites on a mesh changed the nearest Si's coupling by about 20%, and a weaker one by over a factor of two. Each PAW file was tested on a few small radicals or free ions, against all-electron X2C in PySCF in the same functional, with the coupling's operator by our own code. Each isotope below has VASP's error in a for the worst test with s-like spin, and for the worst with pure p or d spin, whose a comes from polarisation alone, where there was such a test. Those errors are percentages of the all-electron HSE06 value, and a positive one lies on the side away from zero. With p or d spin, much of r²SCAN's and PBEsol's difference from HSE06 in a is this error in the core's treatment, so b and the atoms' spins compare the functionals more fairly. The field gradients weren't tested in that way. Quadrupole couplings of B, Zn, Ga, Ge and In may be somewhat off. Searching 61 defects again, with three times the random moves, found a lower state at 7 of their 183 stable charges (4%).", "definitions": "Couplings are for H = S·A·I, with the state's whole spin S, and include the sign of the isotope's magnetic moment. The isotropic part a is the contact term. The axial part b is half of the dipolar principal value of largest size, so an axial tensor has a + 2b along its axis and a − b across it. At g = 2, 28.0 MHz splits a line by 1 mT. Vzz is the electric field gradient's principal value of largest size, and η is |Vxx − Vyy|/|Vzz|. In the methods other than HSE06, b and Vzz are from the principal values whose axes lie nearest to HSE06's. An atom's spin is the net spin, in electrons, of all the space that is nearer to it than to any other atom, so a vacancy's is shared among its neighbours. The parts by angular momentum are those within its PAW sphere, which misses much of a diffuse orbital and can take in some of a neighbour's. Places are in Å from the defect's middle. They and the axes are in the Cartesian frame of the primitive cell below. A small v is a vacancy.", "notes": ["The search met a lower state, at this charge or another, in which the host had rearranged further or another defect had formed. That state wasn't taken as a start."], "structure_in_HSE06": {"in_words": "One P lies 0.35 Å from a 4-fold site of Ge, with 4 O at 1.49 to 1.56 Å. One Y lies 0.93 Å from a 4-fold site of Ge, with 6 O at 2.04 to 3.00 Å. Those two atoms are 3.54 Å apart.", "atoms_as_element_x_y_z_spin": ["P -0.14 1.18 -1.31 0.00", "Y 0.14 -1.18 1.31 -0.01", "O -0.39 0.15 -0.26 0.00", "O -0.86 0.78 -2.61 0.00", "O 1.35 1.35 -1.70 0.00", "O -0.62 2.56 -0.76 0.00", "O -0.34 -3.17 1.40 0.00", "O 1.95 -0.95 2.28 0.04", "O 1.78 -1.81 -0.45 0.93"]}, "spin_on_all_atoms_by_element": {"HSE06": {"Ge": -0.01, "O": 1.02, "P": 0.0, "Y": -0.01}, "DD-PBE0": {"Ge": -0.01, "O": 1.01, "P": 0.0, "Y": -0.01}, "r²SCAN": {"Ge": -0.01, "O": 1.02, "P": 0.0, "Y": -0.01}, "PBEsol": {"Ge": -0.01, "O": 1.02, "P": 0.0, "Y": -0.01}}, "isotopes": {"⁸⁹Y": {"I": "1/2", "γ/2π_MHz/T": -2.095, "natural_abundance_percent": 100.0, "tests_on_radicals": {"with pure d spin": "none", "with s-like spin": {"all_electron_a_in_HSE06_MHz": -782, "VASP's_error_percent": {"HSE06": 3, "r²SCAN": 4, "PBEsol": 3}}, "VASP's_error_in_b_in_HSE06_percent": 8}}, "³¹P": {"I": "1/2", "γ/2π_MHz/T": 17.251, "natural_abundance_percent": 100.0, "tests_on_radicals": {"with s-like spin": {"all_electron_a_in_HSE06_MHz": 1159, "VASP's_error_percent": {"HSE06": 2, "r²SCAN": -4, "PBEsol": 3}}, "with pure p spin": {"all_electron_a_in_HSE06_MHz": 131, "VASP's_error_percent": {"HSE06": 14, "r²SCAN": -21, "PBEsol": 31}}, "VASP's_error_in_b_in_HSE06_percent": -1}}, "¹⁷O": {"I": "5/2", "γ/2π_MHz/T": -5.774, "Q_barn": -0.0256, "natural_abundance_percent": 0.038, "tests_on_radicals": {"with s-like spin": {"all_electron_a_in_HSE06_MHz": -275, "VASP's_error_percent": {"HSE06": 3, "r²SCAN": 15, "PBEsol": 6}}, "with pure p spin": {"all_electron_a_in_HSE06_MHz": -58.8, "VASP's_error_percent": {"HSE06": 5, "r²SCAN": 69, "PBEsol": 19}}, "VASP's_error_in_b_in_HSE06_percent": 2}}, "⁷³Ge": {"I": "9/2", "γ/2π_MHz/T": -1.49, "Q_barn": -0.19, "natural_abundance_percent": 7.73, "tests_on_radicals": {"with s-like spin": {"all_electron_a_in_HSE06_MHz": -209, "VASP's_error_percent": {"HSE06": -3, "r²SCAN": -4, "PBEsol": 0}}, "with pure p spin": {"all_electron_a_in_HSE06_MHz": -60.2, "VASP's_error_percent": {"HSE06": -12, "r²SCAN": -18, "PBEsol": 1}}, "VASP's_error_in_b_in_HSE06_percent": -1}}}, "about_the_shells": "No symmetry was imposed on the runs. The approximate point group has those of the crystal's operations that keep the nearby atoms within 0.07 Å (0.2 Å in a flexible network, if its bonds match), and the main spins and their couplings within 15%, in HSE06 or on a mesh if one was run. Spins and tensors are averaged over it, since the supercell and its k-point often have less symmetry than the defect. Where they split like nuclei by more than that, the group found is too low. A shell is the nuclei of one element that lie about as far from the defect's middle and whose principal values match within about 5% of the largest, by symmetry or by chance. Its values are their mean, and its place, neighbours and axis are those of one of them. Only the defect's own atoms, those with the most spin and the most strongly coupled are given, and none that lies nearly as close to the defect's image in the next cell. The values are for one frozen structure, whose spin can be gathered on fewer atoms than ESR finds. A real centre that hops or tunnels between like distortions shows their average, and one on another of the host's sites may differ.", "approximate_point_group": "C1", "shells": [{"nucleus": "⁸⁹Y", "count": 1, "role": "the defect's own", "place_Å": "0.14 -1.18 1.31", "from_the_nearest_atom_with_the_most_spin_Å": 2.48, "neighbours": "6 O at 2.04 to 3.00 Å", "spin_on_each_atom": {"HSE06": -0.007, "DD-PBE0": -0.006, "r²SCAN": -0.009, "PBEsol": -0.009}, "spin_in_its_sphere_in_HSE06": {"s": -0.001, "p": -0.003, "d": -0.008}, "isotropic_a_MHz": {"HSE06": 4.9, "DD-PBE0": 4.83, "r²SCAN": 5.58, "PBEsol": 5.95}, "axial_b_MHz": {"HSE06": 0.05, "DD-PBE0": 0.06, "r²SCAN": 0.12, "PBEsol": 0.06}, "principal_values_in_HSE06_MHz": [5.01, 4.89, 4.81], "axis_of_b_in_HSE06": "-0.36 0.50 0.78"}, {"nucleus": "³¹P", "count": 1, "role": "the defect's own", "place_Å": "-0.14 1.18 -1.31", "from_the_nearest_atom_with_the_most_spin_Å": 3.65, "neighbours": "4 O at 1.49 to 1.56 Å", "spin_on_each_atom": {"HSE06": 0.0, "DD-PBE0": 0.0, "r²SCAN": 0.0, "PBEsol": 0.0}, "isotropic_a_MHz": {"HSE06": -0.54, "DD-PBE0": -0.49, "r²SCAN": -0.77, "PBEsol": -0.76}, "axial_b_MHz": {"HSE06": 0.6, "DD-PBE0": 0.61, "r²SCAN": 0.57, "PBEsol": 0.51}, "principal_values_in_HSE06_MHz": [-1.16, -1.12, 0.66], "axis_of_b_in_HSE06": "-0.51 0.84 -0.21"}, {"nucleus": "¹⁷O", "count": 1, "role": "the one with the most spin in HSE06", "place_Å": "1.78 -1.81 -0.45", "neighbours": "1 Ge at 1.81 Å and 1 Y at 2.48 Å", "spin_on_each_atom": {"HSE06": 0.932, "DD-PBE0": 0.955, "r²SCAN": 0.872, "PBEsol": 0.742}, "spin_in_its_sphere_in_HSE06": {"s": 0.013, "p": 0.73}, "isotropic_a_MHz": {"HSE06": -45.6, "DD-PBE0": -52.3, "r²SCAN": -97.1, "PBEsol": -22.7}, "core's_part_of_a_in_HSE06_MHz": 115, "axial_b_MHz": {"HSE06": -135, "DD-PBE0": -138, "r²SCAN": -128, "PBEsol": -107}, "principal_values_in_HSE06_MHz": [-317, 91.6, 88.2], "axis_of_b_in_HSE06": "0.63 0.00 0.78", "quadrupole_coupling_eQVzz/h_MHz": {"HSE06": -14.3, "DD-PBE0": -14.7, "r²SCAN": -13.2, "PBEsol": -10.2}, "η_in_HSE06": 0.8}, {"nucleus": "¹⁷O", "count": 1, "place_Å": "1.95 -0.95 2.28", "from_the_nearest_atom_with_the_most_spin_Å": 2.87, "neighbours": "1 Ge at 1.71 Å and 1 Y at 2.06 Å", "spin_on_each_atom": {"HSE06": 0.043, "DD-PBE0": 0.028, "r²SCAN": 0.083, "PBEsol": 0.152}, "spin_in_its_sphere_in_HSE06": {"s": 0.001, "p": 0.039}, "isotropic_a_MHz": {"HSE06": -9.58, "DD-PBE0": -8.82, "r²SCAN": -15.5, "PBEsol": -9.56}, "core's_part_of_a_in_HSE06_MHz": 6.3, "axial_b_MHz": {"HSE06": -7.62, "DD-PBE0": -5.3, "r²SCAN": -13.7, "PBEsol": -23.1}, "principal_values_in_HSE06_MHz": [-24.8, -2.03, -1.89], "axis_of_b_in_HSE06": "-0.36 0.21 0.91", "quadrupole_coupling_eQVzz/h_MHz": {"HSE06": -5.76, "DD-PBE0": -5.91, "r²SCAN": -5.31, "PBEsol": -4.73}, "η_in_HSE06": 0.19}, {"nucleus": "⁷³Ge", "count": 1, "place_Å": "2.50 -3.35 -1.06", "from_the_nearest_atom_with_the_most_spin_Å": 1.81, "neighbours": "4 O at 1.73 to 1.81 Å", "spin_on_each_atom": {"HSE06": -0.008, "DD-PBE0": -0.008, "r²SCAN": -0.01, "PBEsol": -0.008}, "spin_in_its_sphere_in_HSE06": {"s": -0.006, "p": -0.014, "d": 0.005}, "isotropic_a_MHz": {"HSE06": 20.0, "DD-PBE0": 20.4, "r²SCAN": 20.0, "PBEsol": 18.7}, "axial_b_MHz": {"HSE06": 0.45, "DD-PBE0": 0.52, "r²SCAN": 0.45, "PBEsol": 0.3}, "principal_values_in_HSE06_MHz": [20.9, 19.6, 19.5], "axis_of_b_in_HSE06": "-0.51 0.81 0.28", "quadrupole_coupling_eQVzz/h_MHz": {"HSE06": -21.3, "DD-PBE0": -22.6, "r²SCAN": -18.2, "PBEsol": -14.1}, "η_in_HSE06": 0.69}, {"nucleus": "⁷³Ge", "count": 1, "place_Å": "2.63 0.55 2.71", "from_the_nearest_atom_with_the_most_spin_Å": 4.04, "neighbours": "4 O at 1.71 to 1.77 Å", "spin_on_each_atom": {"HSE06": 0.0, "DD-PBE0": 0.0, "r²SCAN": -0.001, "PBEsol": 0.0}, "spin_in_its_sphere_in_HSE06": {"d": 0.001}, "isotropic_a_MHz": {"HSE06": 1.18, "DD-PBE0": 0.78, "r²SCAN": 2.7, "PBEsol": 4.28}, "axial_b_MHz": {"HSE06": -0.07, "DD-PBE0": -0.05, "r²SCAN": -0.09, "PBEsol": -0.12}, "principal_values_in_HSE06_MHz": [1.28, 1.21, 1.05], "axis_of_b_in_HSE06": "0.52 0.86 0.02", "quadrupole_coupling_eQVzz/h_MHz": {"HSE06": 29.9, "DD-PBE0": 31.2, "r²SCAN": 27.5, "PBEsol": 25.2}, "η_in_HSE06": 0.61}, {"nucleus": "⁷³Ge", "count": 1, "place_Å": "3.43 -5.71 0.80", "from_the_nearest_atom_with_the_most_spin_Å": 4.42, "neighbours": "4 O at 1.74 Å", "spin_on_each_atom": {"HSE06": 0.0, "DD-PBE0": 0.0, "r²SCAN": 0.0, "PBEsol": 0.0}, "isotropic_a_MHz": {"HSE06": 0.78, "DD-PBE0": 0.71, "r²SCAN": 1.07, "PBEsol": 1.3}, "axial_b_MHz": {"HSE06": -0.02, "DD-PBE0": -0.01, "r²SCAN": -0.02, "PBEsol": -0.02}, "principal_values_in_HSE06_MHz": [0.81, 0.79, 0.75], "quadrupole_coupling_eQVzz/h_MHz": {"HSE06": 8.01, "DD-PBE0": 8.31, "r²SCAN": 7.39, "PBEsol": 6.92}, "η_in_HSE06": 0.6}, {"nucleus": "⁷³Ge", "count": 1, "place_Å": "0.00 -3.81 -2.98", "from_the_nearest_atom_with_the_most_spin_Å": 3.68, "neighbours": "4 O at 1.74 Å", "spin_on_each_atom": {"HSE06": 0.0, "DD-PBE0": 0.0, "r²SCAN": 0.0, "PBEsol": 0.0}, "isotropic_a_MHz": {"HSE06": 0.62, "DD-PBE0": 0.52, "r²SCAN": 0.91, "PBEsol": 1.0}, "axial_b_MHz": {"HSE06": -0.05, "DD-PBE0": -0.05, "r²SCAN": -0.06, "PBEsol": -0.06}, "principal_values_in_HSE06_MHz": [0.69, 0.67, 0.52], "axis_of_b_in_HSE06": "0.40 0.63 0.66", "quadrupole_coupling_eQVzz/h_MHz": {"HSE06": 11.5, "DD-PBE0": 11.9, "r²SCAN": 10.6, "PBEsol": 10.0}, "η_in_HSE06": 0.82}], "agreement_between_methods": {"about": "Each is against HSE06. The overlap is 1 − Σ|s − s′|/Σ(|s| + |s′|) over all atoms, and is 1 where their spins are the same. The counts and the mean are over the shells above that have a principal value of 5 MHz or more in HSE06, and the mean is of the changes' sizes, in the principal value whose axis lies nearest to that of HSE06's largest.", "DD-PBE0": {"overlap_of_the_atoms'_spins": 0.98, "shells_with_the_same_sign_of_a": "4 of 4", "same_strongest_shell": true, "mean_change_in_the_largest_principal_value_percent": 7}, "r²SCAN": {"overlap_of_the_atoms'_spins": 0.94, "shells_with_the_same_sign_of_a": "4 of 4", "same_strongest_shell": true, "mean_change_in_the_largest_principal_value_percent": 25}, "PBEsol": {"overlap_of_the_atoms'_spins": 0.81, "shells_with_the_same_sign_of_a": "4 of 4", "same_strongest_shell": true, "mean_change_in_the_largest_principal_value_percent": 45}}, "host_crystal": {"space_group": "P3_121", "primitive_cell_Å": ["4.9873 0.0000 0.0000", "-2.4936 4.3191 0.0000", "0.0000 0.0000 5.6746"], "supercell_matrix": [[0, 1, -2], [2, -1, 0], [-3, -2, 0]], "nearest_image_Å": 12.4}, "run_times": ["a rough start in PBEsol or PBEsol+U, an HSE06 relaxation, and the couplings in HSE06 and then in the three other methods, in VASP (126 atoms): 5,822 s on 16 vCPUs (Intel Xeon)."]}